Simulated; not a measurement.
{"formula": "Ba12Pt2Au5", "space_group": "C2/m", "property": "relaxed structure and formation energy", "method": {"name": "r²SCAN", "program": "our DFT code", "known_error": "On alloys and other crystals with few anions or none in our tests, it missed measured formation enthalpies by 0.05 eV per atom and volumes by 1.5% on average. Its competing phases and elements may have used any of our builds. Put on one zero, their energies agreed within 0.13 meV per atom in nine of ten, but about one magnetic run in fifty ended in another state."}, "notes": ["A learned potential took the relaxation's first steps, and DFT finished it. No distortion of lower symmetry was looked for, except any that an order of spins or orbitals brings, so the crystal may be unstable against one.", "The values with spin–orbit coupling rest on a further run, with no atom moved and the spins started along c. All the others leave it out. In our tests on six compounds, our DFT code and VASP differed by 0.01 eV per atom on average in the coupling's effect on the formation energy.", "The hull is built from a list of measured and predicted phases of these elements, in the same method. Most of those were relaxed by a learned potential and then loosely by DFT, which in a few left the potential's cell as it was.", "In our tests the cohesive energies of 22 transition metals missed by 0.4 eV per atom on average, and a compound carries its elements' errors in proportion.", "The states at the Fermi level are averaged over about 0.1 eV.", "A label such as Ba1 counts that element's sites, in the structure's order.", "The formation energy is relative to bcc Ba, fcc Pt and fcc Au.", "Our list of phases has no other structure of this formula, so none was compared."], "caution": "Some of these results are doubtful; see the notes after them.", "values": {"formation_energy_eV_per_atom": -0.621, "energy_above_hull_meV_per_atom": 45, "cohesive_energy_eV_per_atom": 3.41, "band_gap_eV": 0.0, "states_at_fermi_level_per_eV_per_atom": 0.76, "unenhanced_sommerfeld_coefficient_mJ_per_K2_per_mol_of_atoms": 1.8, "density_g_per_cm3": 5.94, "volume_Å3_per_atom": 44.45, "magnetic_order": "ferromagnetic", "kind_of_order_is_decided_in_this_method": false, "net_moment_μB_per_formula_unit": 0.78, "formation_energy_with_spin_orbit_eV_per_atom": -0.602, "band_gap_with_spin_orbit_eV": 0.0, "states_at_fermi_level_with_spin_orbit_per_eV_per_atom": 0.73, "dimensions_of_bonding": 3, "is_polar": false, "nearest_neighbours_Å": {"Ba–Pt": 3.07, "Ba–Au": 3.13}, "neighbours": {"Ba1": "2 Pt at 3.21 Å and 2 Au at 3.50 and 3.72 Å", "Ba2": "2 Pt at 3.15 Å and 2 Au at 3.45 and 4.01 Å", "Ba3": "3 Au (1 at 3.13, 1 at 3.29 and 1 at 3.47 Å)", "Ba4": "1 Pt at 3.07 Å and 3 Au (1 at 3.22, 1 at 3.23 and 1 at 3.33 Å)", "Pt": "6 Ba (2 at 3.07, 2 at 3.15 and 2 at 3.21 Å) [octahedron, angles 86 to 96°]", "Au1": "6 Ba (4 at 3.13 and 2 at 3.72 Å) [octahedron, uneven bonds]", "Au2": "6 Ba at 3.22 to 3.50 Å [octahedron, angles 79 to 104°]", "Au3": "7 Ba (6 at 3.29 to 3.47 and 1 at 4.01 Å)"}, "lowest_mixture_of_other_formulas": [{"formula": "Ba3Pt", "space_group": "R-3", "share_of_atoms": 0.421, "formation_energy_eV_per_atom": -0.579, "structure_is_from": "our own calculations"}, {"formula": "BaAu", "space_group": "Pnma", "share_of_atoms": 0.316, "formation_energy_eV_per_atom": -0.789, "structure_is_from": "the Materials Project"}, {"formula": "Ba3Au2", "space_group": "R-3", "share_of_atoms": 0.263, "formation_energy_eV_per_atom": -0.657, "structure_is_from": "the Materials Project"}], "energy_above_that_mixture_meV_per_atom": 45}, "structure": {"cell": {"a": 16.97, "b": 9.015, "c": 11.574, "beta": 107.44}, "sites": [["Ba", "4i", 0.0516, 0, 0.8356], ["Ba", "4i", 0.4667, 0, 0.1667], ["Ba", "8j", 0.1333, 0.2459, 0.515], ["Ba", "8j", 0.184, 0.2546, 0.1464], ["Pt", "4g", 0, 0.2465, 0], ["Au", "2c", 0, 0, 0.5], ["Au", "4i", 0.2583, 0, 0.0144], ["Au", "4i", 0.2954, 0, 0.6316]], "relaxed_in": "r²SCAN", "before_relaxation": {"source": "a calculated one from the Alexandria database", "space_group": "C2/m", "cell": {"a": 17.219, "b": 9.151, "c": 11.472, "beta": 106.54}, "sites": [["Ba", "4i", 0.052, 0, 0.8348], ["Ba", "4i", 0.4629, 0, 0.1674], ["Ba", "8j", 0.1324, 0.2471, 0.5146], ["Ba", "8j", 0.182, 0.2555, 0.1474], ["Pt", "4g", 0, 0.2478, 0], ["Au", "2c", 0, 0, 0.5], ["Au", "4i", 0.2581, 0, 0.0162], ["Au", "4i", 0.2881, 0, 0.6247]]}}, "notes_on_the_results": {"notes": ["The magnetic order is undecided, since no order with opposed spins was tried. DFT often gives a metal weak moments that the real one lacks, so this one's may not be real."]}, "run_times": {"relaxation_and_ground_state": ["The learned potential PET-MAD, first guess at the structure, which DFT may not use (19 atoms): 9 s on 4 vCPUs (AMD EPYC).", "Our DFT code, r²SCAN single point, 4 runs (19 atoms): from 22 s (48 k-points, light settings) to 74 s (48 k-points, spin-polarised, light settings) on 16 vCPUs (Intel Xeon), summing to 3.3 min.", "Our DFT code, r²SCAN relaxation, 2 runs (19 atoms, spin-polarised): 4.2 min (120 k-points, 2 steps) and 4.2 min (48 k-points, 5 steps) on 16 vCPUs (Intel Xeon).", "Our DFT code, r²SCAN single point with band energies (19 atoms, 120 k-points, bands at 88 k-points, spin-polarised): 6.9 min on 16 vCPUs (Intel Xeon).", "Our DFT code, r²SCAN single point with density of states (19 atoms, 30 k-points, 240-point k-mesh for the density of states, spin-polarised): 2.2 min on 16 vCPUs (Intel Xeon).", "Our DFT code, r²SCAN+SOC single point with density of states (19 atoms, 30 k-points, 240-point k-mesh for the density of states): 8.9 min on 16 vCPUs (Intel Xeon).", "Together these used 7.9 vCPU-hours."]}}